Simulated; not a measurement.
{"formula": "PuMg2Sb2", "space_group": "P-3m1", "property": "relaxed structure and formation energy", "method": {"name": "r²SCAN+rVV10", "program": "dft", "known_error": "On compounds of Pa to Cm in our tests, with or without rVV10, it missed over 50 measured formation enthalpies by 0.07 to 0.08 eV per atom and 147 volumes by 2.2% on average."}, "notes": ["A learned potential took the relaxation's first steps, and DFT finished it. No distortion of lower symmetry was looked for, except any that an order of spins or orbitals brings, so the crystal may be unstable against one.", "The values with spin–orbit coupling rest on a further run, with no atom moved and the spins started along c. All the others leave it out. With Pa to Cm we haven't tested the coupling's effect on the formation energy against measurement, and it can differ much between functionals and between programs.", "The hull is built from a list of measured and predicted phases of these elements, in the same method. Most of those were relaxed by a learned potential and then loosely by DFT, which in a few left the potential's cell as it was.", "In our tests the cohesive energies of Th to Cm missed by up to 1 eV per atom.", "The density takes Pu's mass number as 244.", "The states at the Fermi level are averaged over about 0.1 eV.", "Our list of phases has no other structure of this formula, so none was compared.", "A partly filled 5f shell has several states in r²SCAN, and a calculation can end in one that is up to 0.1 eV per atom above the lowest, with another gap and another ranking of the magnetic orders. In our tests, r²SCAN's volumes for metals with moments on plutonium ran from 6% too small to 10% too large.", "The moments on plutonium are the spins alone, without the orbital moment, which opposes the spin and is usually as large or larger. The real moments on plutonium, and their order, may be quite different, and in many such metals they vanish. With five 5f electrons plutonium's real moment is about 1 μB at most, and with six it is zero, so a larger spin here doesn't mean a larger real moment.", "Plutonium has no stable isotope, so this crystal is radioactive.", "DFT can miss strong correlation in the 5f bands of plutonium, so the real states at the Fermi level may be quite different.", "r²SCAN+rVV10 can give a metal moments that are too large, or that the real one lacks, and can choose the wrong order."], "structure": {"cell": {"a": 4.654, "c": 7.452}, "sites": [["Pu", "1a", 0, 0, 0], ["Mg", "2d", "1/3", "2/3", 0.3645], ["Sb", "2d", "1/3", "2/3", 0.7546]], "relaxed_in": "r²SCAN+rVV10", "before_relaxation": {"source": "a calculated one from the Open Quantum Materials Database", "space_group": "P-3m1", "cell": {"a": 4.694, "c": 7.403}, "sites": [["Pu", "1a", 0, 0, 0], ["Mg", "2d", "1/3", "2/3", 0.362], ["Sb", "2d", "1/3", "2/3", 0.7603]]}}, "values": {"formation_energy_eV_per_atom": -0.701, "energy_above_hull_meV_per_atom": 0, "cohesive_energy_eV_per_atom": 3.29, "band_gap_eV": 0.0, "states_at_fermi_level_per_eV_per_atom": 0.39, "unenhanced_sommerfeld_coefficient_mJ_per_K2_per_mol_of_atoms": 0.93, "density_g_per_cm3": 6.37, "volume_Å3_per_atom": 27.96, "magnetic_order": "ferromagnetic", "kind_of_order_is_decided_in_this_method": true, "net_moment_μB_per_formula_unit": 5.99, "formation_energy_with_spin_orbit_eV_per_atom": -0.665, "band_gap_with_spin_orbit_eV": 0.0, "states_at_fermi_level_with_spin_orbit_per_eV_per_atom": 0.46, "dimensions_of_bonding": 3, "is_polar": false, "nearest_neighbours_Å": {"Mg–Sb": 2.83, "Pu–Sb": 3.25}, "neighbours": {"Pu": "6 Sb at 3.25 Å and 6 Mg at 3.82 Å", "Mg": "4 Sb (3 at 2.83 and 1 at 2.91 Å), 3 Mg at 3.36 Å and 3 Pu at 3.82 Å", "Sb": "4 Mg (3 at 2.83 and 1 at 2.91 Å) and 3 Pu at 3.25 Å"}, "lowest_mixture_of_other_formulas": [{"formula": "Mg3Sb2", "space_group": "Ia-3", "share_of_atoms": 0.625, "formation_energy_eV_per_atom": -0.492, "structure_is_from": "the Materials Project"}, {"formula": "Pu4Sb3", "space_group": "I-43d", "share_of_atoms": 0.35, "formation_energy_eV_per_atom": -0.98, "structure_is_from": "the Materials Project"}, {"formula": "Mg", "share_of_atoms": 0.025}], "energy_above_that_mixture_meV_per_atom": -51}, "notes_on_the_results": {"notes": ["The formation energy is relative to distorted δ-Pu (not its usual form, antiferromagnetic in r²SCAN+rVV10, unlike the real metal), hcp Mg and rhombohedral Sb.", "The Mg₃Sb₂ in the mixture lies 7 meV per atom below its usual form, which is in space group P-3m1 (COD 1539534).", "The relaxed crystal is itself among the listed phases, one from OQMD."]}, "run_times": {"relaxation_and_ground_state": ["The learned potential PET-OMat, first guess at the structure, which DFT may not use (5 atoms): 8 s on 4 vCPUs (AMD EPYC).", "r²SCAN+rVV10 single point, 3 runs (5 atoms, spin-polarised): from 31 s (75 k-points) to 57 s (576 k-points, light settings) on 4 vCPUs (Intel Xeon), summing to 2.4 min.", "r²SCAN+rVV10 single point, 7 runs (spin-polarised): from 13 s (5 atoms, 864 k-points) to 2.2 min (20 atoms, 144 k-points, light settings) on 16 vCPUs, summing to 4.8 min.", "r²SCAN+rVV10 relaxation (5 atoms, 320 k-points, spin-polarised, 5 steps): 50 s on 16 vCPUs (Intel Xeon).", "r²SCAN+rVV10 single point with band energies, 2 runs (5 atoms, 864 k-points, spin-polarised): 34 s (bands at 9 k-points) and 35 s (bands at 190 k-points) on 16 vCPUs (Intel Xeon).", "r²SCAN+rVV10 single point with density of states (5 atoms, 196 k-points, 1,568-point k-mesh for the density of states, spin-polarised): 25 s on 16 vCPUs (Intel Xeon).", "r²SCAN+rVV10+SOC single point with density of states (5 atoms, 196 k-points, 1,568-point k-mesh for the density of states): 53 s on 16 vCPUs (AMD EPYC).", "Together these used 2.3 vCPU-hours."]}}